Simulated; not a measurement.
{"formula": "C17H13CuN3O6", "space_group": "C2", "property": "band gap", "method": {"name": "HSE06, without phonons or spin–orbit coupling", "program": "dft", "known_error": "In our tests on nine magnetic oxides of copper, HSE06's gap was always wider than the measured one, by 1.4 eV on average."}, "notes": ["Excitations within a partly filled d shell can absorb light far below this gap.", "Coordinates of k are in the reciprocal axes of the conventional cell.", "The remaining notes are on the crystal's structure and ground state.", "r²SCAN binds monovalent Cu in oxides too weakly against divalent Cu and the metal, by about 0.1 eV for each Cu atom in our test against measurement. So it makes Cu₂O unstable against CuO and Cu, though the real one is stable.", "r²SCAN+rVV10 can choose the wrong magnetic order, or give one to a crystal that really has none."], "caution": "The crystal's structure or ground state is in some doubt; see the notes after the results.", "structure": {"cell": {"a": 9.994, "b": 11.02, "c": 13.991, "beta": 102.05}, "sites": [["N", "2a", 0, 0, 0], ["N", "2a", 0, 0.361, 0], ["N", "2b", 0, 0.2621, 0.5], ["N", "2b", 0, 0.6239, 0.5], ["N", "4c", 0.0776, 0.0389, 0.8192], ["H", "4c", 0.0451, 0.3694, 0.8626], ["H", "4c", 0.0509, 0.5938, 0.8576], ["H", "4c", 0.1222, 0.3933, 0.3227], ["H", "4c", 0.0217, 0.5008, 0.3215], ["H", "4c", 0.1238, 0.7514, 0.7567], ["H", "4c", 0.1223, 0.7766, 0.3269], ["H", "4c", 0.134, 0.2521, 0.6334], ["H", "4c", 0.1511, 0.0286, 0.6343], ["H", "4c", 0.2008, 0.9925, 0.0737], ["H", "4c", 0.2107, 0.6331, 0.5387], ["H", "4c", 0.2085, 0.7652, 0.0796], ["H", "4c", 0.2191, 0.8574, 0.5449], ["H", "4c", 0.2471, 0.927, 0.8483], ["Cu", "2a", 0, 0.1798, 0], ["Cu", "2b", 0, 0.4438, 0.5], ["C", "2a", 0, 0.6134, 0], ["C", "2a", 0, 0.7479, 0], ["C", "2b", 0, 0.0089, 0.5], ["C", "2b", 0, 0.8758, 0.5], ["C", "4c", 0.0254, 0.4229, 0.9233], ["C", "4c", 0.027, 0.5486, 0.9207], ["C", "4c", 0.07, 0.8358, 0.7609], ["C", "4c", 0.0565, 0.0537, 0.2235], ["C", "4c", 0.0661, 0.8503, 0.2856], ["C", "4c", 0.0761, 0.1993, 0.574], ["C", "4c", 0.0825, 0.0741, 0.5752], ["C", "4c", 0.1127, 0.9381, 0.0415], ["C", "4c", 0.1178, 0.686, 0.5229], ["C", "4c", 0.1165, 0.8125, 0.044], ["C", "4c", 0.1219, 0.8112, 0.5261], ["C", "4c", 0.1407, 0.931, 0.8117], ["C", "4c", 0.1173, 0.1755, 0.208], ["C", "4c", 0.1296, 0.961, 0.2781], ["C", "4c", 0.2214, 0.4806, 0.6771], ["O", "4c", 0.1105, 0.4691, 0.356], ["O", "4c", 0.1433, 0.1274, 0.8701], ["O", "4c", 0.1386, 0.1984, 0.1231], ["O", "4c", 0.1494, 0.5339, 0.7265], ["O", "4c", 0.1452, 0.2429, 0.2799], ["O", "4c", 0.1831, 0.4379, 0.5912]], "relaxed_in": "r²SCAN+rVV10", "starting_structure": "a measured one from the Crystallography Open Database"}, "values": {"band_gap_eV": 3.51, "gap_type": "direct", "valence_top_at": "zone-boundary point k = (0, 0, 0.5)", "conduction_bottom_at": "zone-boundary point k = (0, 0, 0.5)", "least_direct_gap_eV": 3.51, "sizes_of_the_largest_moments_within_atomic_spheres_μB": {"Cu": 0.75}}, "ground_state": {"method": "r²SCAN+rVV10", "program": "dft", "energy_above_hull_meV_per_atom": 274, "band_gap_eV": 1.54, "magnetic_order": "ferromagnetic", "kind_of_order_is_decided_in_this_method": false}, "notes_on_the_results": {"notes": ["Both edges belong to the minority spin.", "The conduction bands are as low at the zone-boundary point k = (0.5, 0.5, 0), to within 0.01 eV.", "The remaining notes are on the crystal's structure and ground state.", "Its volume ends 6% smaller than in the measured structure from which it began. The calculation leaves out thermal and zero-point expansion.", "The magnetic order is undecided, since the lowest states are too close to rank with confidence. The spins lie 7.4 Å or more apart and hardly couple, so they would be paramagnetic at all but the lowest temperatures."]}, "run_times": {"this_property": ["HSE06 single point with band energies (80 atoms, 12 k-points, bands at 4 k-points, spin-polarised): 2.4 min on 32 vCPUs (AMD EPYC)."]}}